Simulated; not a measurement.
{"formula": "Ti4Zn2N", "space_group": "Fd-3m", "property": "plasma frequency and Fermi velocity", "method": {"name": "r²SCAN", "program": "The DFT code and BoltzTraP2 26.3.1", "known_error": "In our tests on 28 metals, its plasma frequencies missed the measured ones by 13% in the median and were mostly too high, most of all in the magnets Fe and FeSn, at 1.7 and 2.6 times the measured."}, "notes": ["BoltzTraP2 interpolated the bands from 335 irreducible k-points. The sums over the Fermi surface are at 300 K, without spin–orbit coupling. The plasma frequency is Drude's, unscreened. All electrons are taken to have one mean free path λ, which isn't calculated. Correlations that make electrons heavier are left out."], "structure": {"origin_choice": 2, "cell": {"a": 11.553}, "sites": [["Ti", "16c", 0, 0, 0], ["Ti", "48f", 0.4445, 0.125, 0.125], ["Zn", "32e", 0.2127, 0.2127, 0.2127], ["N", "16d", 0.5, 0.5, 0.5]], "relaxed_in": "r²SCAN", "starting_structure": "a calculated one from the Alexandria database"}, "values": {"plasma_frequency_eV": 1.56, "rms_fermi_velocity_1e5_m_per_s": 1.26, "resistivity_times_mean_free_path_1e-16_ohm_m2": 29.7}, "ground_state": {"method": "r²SCAN", "program": "dft", "energy_above_hull_meV_per_atom": 83, "magnetic_order": "none"}, "notes_on_the_results": {"notes": ["On their own k-mesh, these sums have 0.80 states per eV and atom at the Fermi level."]}, "run_times": {"this_property": ["r²SCAN single point with band energies, 9 runs (28 atoms, 5×5×5 k-mesh): from 6 s (bands at 16 k-points) to 93 s (bands at 320 k-points) on 16 vCPUs, summing to 6.6 min.", "BoltzTraP2, band interpolation and Boltzmann transport, 5 runs (28 atoms, 16 bands): from 3 s (16 irreducible k-points) to 7 s (335 irreducible k-points) on 4 vCPUs (AMD EPYC), summing to 21 s.", "Together these used 1.8 vCPU-hours."]}}